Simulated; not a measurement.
{"material": "amorphous In₆₅Sn₃₅ oxide", "family": "amorphous oxide semiconductors", "design": {"base": "In", "second": "Sn", "second_percent": 35, "third": null, "third_percent": 0, "fourth": null, "fourth_percent": 0}, "nominal_atomic_percent": {"In": 24.3, "O": 62.62, "Sn": 13.08}, "method": "One cell of this glass, which learned potentials quenched from the melt and DFT then relaxed. One cell's values scatter about the glass's. Springs kept the hot anions from pairing. So fast a quench leaves more disorder than a real glass has, and the composition may really crystallise or unmix. VASP then calculated the cells in r²SCAN+rVV10 at one k-point, without spin. A cell counts as relaxed if no force is over 0.15 eV/Å. A learned potential proposes how the ions follow a strain or a field, and directions in which it slides are pinned. That can leave one cell's modulus a fifth too high. The moduli are Voigt's averages, an upper bound. Neighbours are counted within 1.32 times the cation's usual distance to its three nearest anions, and their means are over the cations. The mean bond length averages each kind of bond's median. The formation energy is from the elements' crystals and molecules, whose runs had their own cutoff and k-meshes, with no correction. The electrons' responses are plain r²SCAN's. ε∞ is from our DFT code, by perturbation theory on a 3×3×3 mesh, with the cells as VASP had relaxed them. The ions' part of κ is VASP's, with Born charges from a finite field at one k-point. The spectrum is VASP's, of independent electrons on a 3×3×3 mesh, with the empty bands raised by HSE06's shift. Tauc's line is fitted where α is 30,000 to 200,000 per cm, and no gap is given where it ends well below the cells' lowest transitions. The index is at 633 nm, from our DFT code's ε∞, with that spectrum's dispersion.", "check_against_measurements": {"summary": "Against measurements on dense films and bulk glasses of oxides and oxynitrides, this method's mean error, and its root-mean-square error in a change, were: density 1% low and 5% (45 cases); Young's modulus 18% low and 21% (29 cases); index 1% high and 3% (34 cases); dielectric constant κ 3% low and 37% (76 cases); Tauc gap 13% low and 23% (31 cases, and 1 with no value). Over amorphous materials of all sorts, they were 1% high and 2% for 50 bond lengths, and 1% high and 13% for 53 coordination numbers. No formation energy or thermal conductivity was compared. Those cases had ε∞ from VASP's finite field at one k-point, so the index and κ with our DFT code's ε∞ haven't been compared with measurements.", "properties": {"density": {"bar": "met", "least_change_taken_as_resolved": "12%"}, "Young's modulus": {"bar": "missed, with an error in a change of 21% (23% among films), against a bar of 11% and 64% for predicting no change", "least_change_taken_as_resolved": "26%"}, "refractive index": {"bar": "missed, with an error in a change of 4.1% among films, against a bar of 3.5% and 19% for predicting no change", "least_change_taken_as_resolved": "7%"}, "dielectric constant κ": {"bar": "missed, with an error in a change of 37% (45% among films), against a bar of 15% and 90% for predicting no change", "least_change_taken_as_resolved": "57%"}, "mean bond length": {"bar": "missed, with an error in a change of 2.7% among films, against a bar of 2% and 22% for predicting no change", "least_change_taken_as_resolved": "4%"}, "mean coordination number": {"bar": "missed, with an error in a change of 13% (15% among films), against a bar of 10% and 69% for predicting no change", "least_change_taken_as_resolved": "17%"}}}, "atoms_in_the_cell": {"In": 24, "O": 62, "Sn": 13}, "density_g_per_cm3": 6.661, "youngs_modulus_gpa": 116.618, "mean_coordination": 5.676, "mean_bond_length_angstrom": 2.125, "formation_energy_ev_per_atom": -1.77, "static_dielectric_constant": 14.816, "refractive_index": 2.155, "bulk_modulus_gpa": 110.863, "shear_modulus_gpa": 44.017, "electronic_dielectric_constant": 4.37, "hse06_gap_between_levels_at_gamma_ev": 2.176, "failures": [], "structure_from_the_learned_potential": {"cubic_cell_side_angstrom": 10.979, "positions_angstrom": {"In": [[8.454, 7.537, 6.505], [9.44, 4.053, 7.086], [0.89, 3.909, 4.421], [5.265, 8.237, 5.758], [10.355, 7.806, 9.143], [3.523, 1.43, 9.94], [7.495, 5.713, 9.725], [2.463, 2.47, 1.829], [1.722, 4.243, 9.787], [3.696, 5.47, 3.673], [4.686, 4.732, 0.473], [6.523, 7.304, 2.217], [0.566, 10.361, 10.515], [10.24, 9.173, 2.332], [4.136, 6.625, 8.694], [0.719, 1.668, 7.546], [5.946, 10.235, 8.071], [2.681, 0.872, 4.807], [1.374, 6.297, 6.744], [5.013, 10.81, 2.416], [3.307, 3.503, 6.698], [9.389, 6.183, 1.068], [8.192, 4.269, 3.841], [7.777, 9.464, 0.181]], "O": [[9.418, 0.046, 3.847], [8.195, 1.929, 9.759], [2.602, 7.114, 2.526], [5.495, 5.772, 9.906], [6.857, 2.924, 2.731], [8.791, 4.502, 10.935], [2.181, 4.309, 2.762], [9.905, 8.988, 10.933], [7.022, 9.169, 6.393], [9.242, 8.506, 4.744], [7.794, 10.042, 9.179], [10.572, 7.569, 6.951], [7.602, 4.198, 8.112], [5.153, 3.659, 7.725], [8.149, 5.939, 2.716], [2.853, 5.804, 10.836], [10.779, 3.813, 8.796], [7.273, 3.151, 5.416], [1.415, 10.85, 6.435], [9.458, 10.183, 6.799], [8.017, 5.608, 5.746], [5.192, 5.656, 2.2], [6.347, 8.417, 3.964], [6.35, 0.314, 4.045], [8.554, 6.971, 8.528], [5.542, 6.535, 7.051], [1.637, 2.492, 5.826], [0.757, 3.048, 0.352], [5.335, 0.925, 9.265], [7.092, 1.056, 7.394], [5.009, 4.272, 4.899], [3.889, 7.298, 4.673], [0.051, 10.963, 1.47], [3.39, 3.154, 0.109], [8.155, 9.156, 2.253], [4.914, 8.685, 9.396], [3.502, 10.179, 3.835], [6.657, 0.247, 1.001], [0.124, 6.292, 10.488], [1.964, 8.786, 0.338], [6.14, 3.258, 10.694], [7.635, 7.25, 0.33], [2.44, 5.09, 5.374], [1.264, 1.66, 3.319], [1.761, 8.328, 5.869], [0.497, 9.464, 8.614], [2.377, 7.578, 8.3], [2.643, 5.063, 8.062], [9.735, 1.984, 7.001], [2.689, 10.537, 9.425], [4.179, 1.804, 3.048], [10.838, 4.955, 5.949], [10.89, 7.164, 2.09], [3.587, 0.26, 0.792], [2.373, 2.432, 8.541], [4.308, 1.752, 5.805], [10.018, 3.248, 3.609], [4.221, 9.708, 6.889], [9.2, 2.04, 1.181], [5.146, 8.916, 1.367], [0.704, 9.451, 3.847], [10.606, 0.993, 9.4]], "Sn": [[7.22, 2.115, 0.925], [10.32, 1.41, 2.756], [9.968, 2.855, 10.399], [10.879, 9.334, 5.758], [3.83, 9.409, 10.888], [5.693, 2.274, 4.402], [7.764, 9.853, 4.262], [6.475, 2.49, 8.715], [8.882, 0.502, 8.167], [2.485, 8.497, 3.936], [2.37, 9.465, 7.689], [6.306, 4.755, 6.431], [1.526, 6.905, 0.873]]}}, "structure_relaxed_by_dft": {"cubic_cell_side_angstrom": 10.967, "positions_angstrom": {"In": [[8.445, 7.524, 6.496], [9.432, 4.056, 7.078], [0.888, 3.905, 4.408], [5.266, 8.235, 5.749], [10.352, 7.789, 9.131], [3.514, 1.433, 9.927], [7.481, 5.703, 9.716], [2.463, 2.455, 1.823], [1.712, 4.244, 9.774], [3.692, 5.463, 3.67], [4.678, 4.725, 0.482], [6.515, 7.298, 2.218], [0.562, 10.353, 10.497], [10.248, 9.152, 2.313], [4.126, 6.621, 8.693], [0.713, 1.657, 7.531], [5.942, 10.217, 8.069], [2.679, 0.873, 4.807], [1.372, 6.292, 6.727], [5.011, 10.794, 2.42], [3.296, 3.5, 6.701], [9.379, 6.16, 1.076], [8.184, 4.264, 3.844], [7.774, 9.447, 0.177]], "O": [[9.415, 0.073, 3.874], [8.182, 1.923, 9.731], [2.608, 7.109, 2.52], [5.484, 5.772, 9.906], [6.845, 2.926, 2.73], [8.776, 4.484, 10.929], [2.176, 4.306, 2.738], [9.906, 8.967, 10.928], [7.022, 9.158, 6.4], [9.238, 8.491, 4.733], [7.797, 10.031, 9.17], [10.563, 7.562, 6.936], [7.591, 4.193, 8.104], [5.138, 3.657, 7.729], [8.132, 5.931, 2.716], [2.863, 5.805, 10.816], [10.76, 3.816, 8.787], [7.267, 3.142, 5.424], [1.413, 10.838, 6.419], [9.448, 10.188, 6.767], [8.0, 5.607, 5.732], [5.192, 5.653, 2.204], [6.344, 8.425, 3.955], [6.361, 0.325, 4.037], [8.554, 6.945, 8.515], [5.534, 6.528, 7.049], [1.628, 2.496, 5.821], [0.75, 3.035, 0.355], [5.326, 0.914, 9.265], [7.067, 1.049, 7.37], [5.011, 4.271, 4.896], [3.892, 7.285, 4.675], [0.073, 10.955, 1.468], [3.377, 3.157, 0.101], [8.164, 9.171, 2.251], [4.913, 8.683, 9.394], [3.51, 10.165, 3.843], [6.639, 0.237, 0.993], [0.133, 6.266, 10.469], [1.954, 8.767, 0.333], [6.12, 3.248, 10.686], [7.631, 7.243, 0.333], [2.438, 5.084, 5.361], [1.265, 1.654, 3.322], [1.765, 8.314, 5.859], [0.485, 9.464, 8.592], [2.368, 7.576, 8.305], [2.632, 5.065, 8.05], [9.715, 1.99, 6.983], [2.679, 10.528, 9.415], [4.176, 1.806, 3.052], [10.811, 4.966, 5.92], [10.885, 7.133, 2.102], [3.565, 0.267, 0.803], [2.363, 2.429, 8.53], [4.303, 1.75, 5.811], [10.01, 3.258, 3.57], [4.213, 9.697, 6.887], [9.18, 2.002, 1.171], [5.121, 8.897, 1.376], [0.714, 9.437, 3.832], [10.592, 0.993, 9.387]], "Sn": [[7.203, 2.109, 0.929], [10.314, 1.407, 2.746], [9.951, 2.843, 10.384], [10.87, 9.324, 5.741], [3.819, 9.402, 10.881], [5.688, 2.269, 4.409], [7.771, 9.853, 4.258], [6.461, 2.482, 8.704], [8.863, 0.505, 8.143], [2.494, 8.486, 3.931], [2.363, 9.456, 7.682], [6.297, 4.752, 6.432], [1.526, 6.884, 0.873]]}}, "run_times": ["melt and quench on the learned potential PET-MAD-S 1.6, 2 runs (99 atoms): 5,874 to 6,115 s each on 4 vCPUs (Intel Xeon).", "melt and quench on the learned potential PET-MAD-S 1.6, 4 runs (99 atoms): 2,644 to 5,347 s each on 16 vCPUs (AMD EPYC, Intel Xeon).", "r²SCAN response to a field in our DFT code, 4 runs (99 atoms): 29 to 36 s each on one H100."]}